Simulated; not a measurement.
{"formula": "C7H15F6N2O2P", "space_group": "P2_1", "property": "effective masses", "method": {"name": "r²SCAN+rVV10 without spin–orbit coupling or phonons, as the bare bands' conductivity masses, averaged over each edge's carriers at 300 K", "program": "The DFT code and BoltzTraP2 26.3.1", "known_error": "We have no test on crystals of molecules or on bands as narrow as its electrons', whose masses depend strongly on the functional, and whose real carriers often hop as small polarons."}, "notes": ["A carrier's mass is the harmonic mean over directions.", "The distance to the next band is the least at one k-point, among the states within 0.1 eV of the edge.", "Values are capped at 50 mₑ. A heavier mass is only rough, and the interpolation's noise can make it far too light.", "Coordinates of k are in the reciprocal axes of the conventional cell.", "The remaining notes are on the crystal's structure and ground state.", "In a crystal of molecules, the gap in r²SCAN+rVV10 was typically 35 to 45% narrower than by G₀W₀ in our tests."], "caution": "The crystal's structure or ground state is in some doubt; see the notes after the results.", "structure": {"cell": {"a": 6.251, "b": 7.971, "c": 11.326, "beta": 104.77}, "sites": [["C", "2a", -0.0034, 0, 0.2119], ["C", "2a", 0.0812, 0.4185, 0.9121], ["C", "2a", 0.2743, 0.7831, 0.1156], ["C", "2a", 0.2932, 0.0614, 0.3923], ["C", "2a", 0.3295, 0.8383, 0.2461], ["C", "2a", 0.3305, 0.1391, 0.1863], ["C", "2a", 0.4728, 0.6175, 0.552], ["H", "2a", 0.0702, 0.6264, 0.7913], ["H", "2a", 0.0635, 0.4252, 0.7222], ["H", "2a", 0.1794, 0.5166, 0.5028], ["H", "2a", 0.1823, 0.1649, 0.3981], ["H", "2a", 0.3509, 0.5357, 0.9458], ["H", "2a", 0.2498, 0.953, 0.4403], ["H", "2a", 0.2506, 0.7565, 0.2996], ["H", "2a", 0.2746, 0.2629, 0.2056], ["H", "2a", 0.2664, 0.1135, 0.0893], ["H", "2a", 0.3084, 0.6493, 0.1148], ["H", "2a", 0.3716, 0.8473, 0.0618], ["H", "2a", 0.4348, 0.7314, 0.5964], ["H", "2a", 0.47, 0.6487, 0.4578], ["H", "2a", 0.49, 0.6337, 0.7872], ["H", "2a", 0.4925, 0.338, 0.7151], ["P", "2a", 0.1711, -0.0053, 0.7218], ["O", "2a", 0.0443, 0.8023, 0.0528], ["O", "2a", 0.3203, 0.4868, 0.557], ["N", "2a", 0.2723, 0.4446, 0.9816], ["N", "2a", 0.243, 0.0116, 0.2588], ["F", "2a", 0.079, 0.1348, 0.615], ["F", "2a", 0.0925, 0.8478, 0.6198], ["F", "2a", 0.0702, 0.4908, 0.2511], ["F", "2a", 0.2493, 0.1418, 0.8199], ["F", "2a", 0.2574, 0.8545, 0.8255], ["F", "2a", 0.4094, -0.0019, 0.6912]], "relaxed_in": "r²SCAN+rVV10", "starting_structure": "a measured one from the Crystallography Open Database"}, "values": {"electron_mass_mₑ": 8.4, "electron_masses_by_direction_mₑ": {"at 3° from a": 3.8, "along b": 17, "at 3° from the normal to the ab plane": 30}, "electron_density_of_states_mass_mₑ": 7.7, "effective_density_of_conduction_states_at_300_K_per_cm3": 5.4e+20, "conduction_bottom_at": "Γ", "distance_to_the_next_conduction_band_eV": 0.0, "hole_mass_mₑ": 3.0, "hole_masses_by_direction_mₑ": {"along a": 1.3, "along b": 4.4, "normal to the ab plane": "over 50"}, "hole_density_of_states_mass_mₑ": 4.0, "effective_density_of_valence_states_at_300_K_per_cm3": 2e+20, "valence_top_at": "zone-boundary point k = (0, 0, 0.5)", "distance_to_the_next_valence_band_eV": 0.06}, "ground_state": {"method": "r²SCAN+rVV10", "program": "dft", "energy_above_hull_meV_per_atom": 186, "magnetic_order": "none"}, "notes_on_the_results": {"notes": ["The valence band comes within 0.02 eV of its top at Γ too.", "Holes, whose edge lies at the zone-boundary point k = (0, 0, 0.5): 1.28 mₑ along a, 4.38 along b and 440 normal to the ab plane, with a harmonic mean of 2.97. Their band comes within 0.02 eV of that edge at Γ, where the gap counts as direct. Their density-of-states mass, with all bands and valleys, is 3.97 mₑ. At the edge's own wavevector, the next band lies 0.22 eV lower. Among the states within 0.1 eV of the edge, that vertical distance falls to about 0.06 eV.", "The remaining notes are on the crystal's structure and ground state.", "The crystal's relaxation moved far from the starting structure."]}, "run_times": {"this_property": ["r²SCAN+rVV10 single point with band energies, 5 runs (66 atoms, 24 k-points): from 19 s (bands at 38 k-points) to 2.2 min (bands at 320 k-points) on 16 vCPUs, summing to 5.9 min.", "BoltzTraP2, band interpolation and Boltzmann transport (66 atoms, 6 bands, 470 irreducible k-points): 4 s on 4 vCPUs (AMD EPYC).", "Together these used 95 vCPU-minutes."]}}